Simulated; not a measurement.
{"step": "cyclo[CH(SiI)CHCHCHCH]* → cyclo[CH(Si)CHCHCHCH]* + I*", "face": "C49-TiSi₂(021)", "about": "Part of a network of reactions for the thermal atomic layer deposition of TiSi2 on itself. The slab was cut from the crystal at rev-vdW-DF2's lattice (a = 3.537, b = 13.585, c = 3.572 Å), and is 8.6 Å thick, with its lowest 56% of atoms held and Si outermost. In rev-vdW-DF2 it had the lowest surface energy, by only 0.1%, of 34 endings of 9 low-index faces that aren't polar, each in its smallest cell, at chemical potentials midway between those of the film's equilibria with its two neighbouring solids. In rev-vdW-DF2's tests of this slab with Cl, CO and an adatom, a finer k-mesh than the energies' moved an energy of adsorption by up to 0.010 eV (0.7%), a wider cell (where the site was the same) by 0.01 eV (0.8%), and more held layers by 0.04 eV (3.3%), where the percentages are of those energies' mean size. By rev-vdW-DF2's static energies this ending would take up more Si even at the film's Si-poor limit, so a lone fragment here binds to a face that would probably be partly covered. The solid TiSi2 of a cycle's reactions is the usual form, against which this one's static energy is -0.015 eV an atom in rev-vdW-DF2. The film is taken to be this form of the crystal, though it may grow in another, or be amorphous.", "method": "Plane-wave PAW DFT in our DFT code. rev-vdW-DF2 made the structures and vibrations, from starts that learned potentials proposed, and r²SCAN+rVV10, optB88-vdW and RPBE are single points on those structures. optB88-vdW is close kin to rev-vdW-DF2, so their agreement shows little, and RPBE has no dispersion, so it binds large fragments too weakly. A star marks what is adsorbed. Each fragment is alone in its cell on a clean face, where a film that grows is crowded and rough. Energies are electronic, with no zero-point energy unless they say so. The slab is Ti30Si60, with its lowest 50 atoms held, in a cell of 1.36 nm² by 25 Å, with a dipole correction. Its k-mesh is 2×2 shifted for structures and 3×3 for energies, which are extrapolated from a Gaussian smearing of 0.2 eV. Each energy had a search for lower electronic states. rev-vdW-DF2's also tested for a magnet, and the other methods have spin only where it found one. Wavenumbers are with the slab held still, so by the reduced mass the stretch of a bond to one of its atoms is too low, by up to about half where that atom is much the lighter. Reactants and products are each at their lowest found, and apart, from runs that aren't among those timed here. Atoms count as bonded within 1.22 times the sum of their covalent radii plus 0.1 Å, and hollows of different stacking aren't told apart.", "search": "The learned potential PET-MAD began 18 scans and 40 guesses with the bonds half made, and refined the lowest, which it also tried at 24 other places. Another learned potential climbed from 32 copies of the lowest tops. DFT tried 2 of the lowest paths, and a lower one may exist. Moves between sites and conformers are taken to be faster than the step. One calculator jumped between all these structures, which is the likely cause of any warning on its trajectory's energy.", "known_errors": ["Against 15 barriers of small molecules on Ru, Rh, Ir and NiAl, derived from measurements (three are those of functionals that match molecular beams, one of them RPBE), the mean absolute error was 0.41 eV (46% of the mean size) in rev-vdW-DF2, 0.50 (55%) in r²SCAN+rVV10, 0.35 (39%) in optB88-vdW and 0.16 (18%) in RPBE. On average rev-vdW-DF2 put the 7 from the gas 0.56 eV (77%) too low, the 5 splittings on the surface 0.29 eV (31%) too low and the 3 recombinations 0.28 eV (22%) too high. In rev-vdW-DF2, 29 differences between them of over 0.2 eV (0.87 on average) were 58% off, and 86% had the right sign. So rev-vdW-DF2 missed our pass mark (0.2 eV and 25%, with differences under 50% off and 85% right in sign). RPBE met it. Trends between faces are barely tested. No measured case had a halogen, a precursor or a large ligand, or was on Mo or a silicide.", "A random 162 steps were searched again on PET-MAD alone, about three times as hard and from another seed. In rev-vdW-DF2 its top was over 0.1 eV lower (about 14% of a typical barrier) in 24, and that much higher in 11. Only 10 of the lower ones were converged saddles that lead to the products, and those were at most 0.5 eV lower.", "As a test of the program alone, VASP made r²SCAN+rVV10 single points on the same structures for 1099 steps of smaller fragments without spin. Its barriers differed from our DFT code's by a mean 0.004 eV (0.6% of their mean size), and by at most 0.03."], "outcome": "The top is a saddle that was converged on DFT's forces, with a negative curvature along its mode. DFT relaxations from its two sides gave the structures before and after it. Those could stop at 0.05 eV/Å, so either may be a shelf and no true minimum.", "top_above_the_reactants_eV": {"rev-vdW-DF2": 0.34, "r²SCAN+rVV10": 0.49, "optB88-vdW": 0.42, "RPBE": 0.53, "range": "0.19 eV, 43% of their mean size (0.15 eV without RPBE)"}, "reaction_energy_eV": {"rev-vdW-DF2": -0.46, "r²SCAN+rVV10": -0.36, "optB88-vdW": -0.4, "RPBE": -0.56, "range": "0.20 eV, 45% of their mean size (0.10 eV without RPBE)", "signs": "agree"}, "rates": {"about": "By transition-state theory, at kT/h over the highest in free energy of the top and the two sides, with no tunnelling, diffusion or count of equivalent paths. Where two fragments meet, a constant is per site, and is to be multiplied by both coverages. The adsorbate's atoms vibrate harmonically on a rigid slab, with imaginary modes and those under 50 cm⁻¹ raised to that, which understates the entropy of what is loosely bound.", "°C": [200, 300, 400], "forward": {"rev-vdW-DF2_zero_point_change_to_the_top_eV": -0.02, "rev-vdW-DF2_prefactor_over_the_top_at_300_°C_per_s": "2.7e+12", "log10_rate_constant_per_s": {"rev-vdW-DF2": [9.0, 9.6, 10.0], "r²SCAN+rVV10": [7.4, 8.3, 8.9], "optB88-vdW": [8.1, 8.9, 9.5], "RPBE": [6.9, 7.9, 8.6], "range": [2.1, 1.7, 1.4], "range_without_RPBE": [1.6, 1.3, 1.1]}}, "backward": {"rev-vdW-DF2_zero_point_change_to_the_top_eV": 0.0, "rev-vdW-DF2_prefactor_over_the_top_at_300_°C_per_s": "6.3e+10", "log10_rate_constant_per_s": {"rev-vdW-DF2": [2.3, 3.7, 4.8], "r²SCAN+rVV10": [1.8, 3.3, 4.4], "optB88-vdW": [2.2, 3.6, 4.6], "RPBE": [-0.7, 1.3, 2.7], "range": [3.0, 2.4, 2.1], "range_without_RPBE": [0.5, 0.4, 0.4]}}}, "in_rev-vdW-DF2": {"apart": {"cyclo[CH(SiI)CHCHCHCH]*": "Si to 2 Si and 1 Ti; C to 1 Si (×2)", "I*": "I to 1 Si and 1 Ti", "cyclo[CH(Si)CHCHCHCH]*": "Si to 4 Si and 2 Ti"}, "along_the_path": {"before": {"eV_against_the_top_on_the_structures_mesh": -0.31, "parting_I1–Si2_Å": 2.53, "bonded": "Si to 2 Si and 1 Ti; C to 1 Si (×2)"}, "top": {"eV_against_the_top_on_the_structures_mesh": 0.0, "parting_I1–Si2_Å": 3.08, "bonded": "I to 1 Si and 1 Ti; Si to 2 Si and 1 Ti; C to 1 Si (×2)"}, "after": {"eV_against_the_top_on_the_structures_mesh": -0.03, "parting_I1–Si2_Å": 3.62, "bonded": "I to 1 Si and 1 Ti; Si to 2 Si and 1 Ti; C to 1 Si (×2)"}}, "at_the_top": {"bonds_to_the_slab_Å": {"I1–Si(s)": [3.0], "I1–Ti(s)": [3.11], "Si2–Si(s)": [2.33, 2.34], "Si2–Ti(s)": [2.55], "C5–Si(s)": [2.03], "C11–Si(s)": [2.0]}, "own_bonds_Å": {"I1–Si2": 3.08, "Si2–C3": 1.91, "C3–C5": 1.55, "C5–C7": 1.49, "C7–C9": 1.35, "C3–C11": 1.56, "C9–C11": 1.5}, "bader_charge_e": -1.38, "bader_charges_e": {"I1": -0.36, "Si2": 0.58, "C3": -0.61, "C5": -0.5, "C7": -0.05, "C9": -0.07, "C11": -0.53}, "work_function_eV": {"clean": 4.95, "with_it": 4.44}, "d_band_centre_of_the_bonded_atoms_when_clean_eV": 1.01, "largest_move_of_a_slab_atom_Å": 0.22, "wavenumbers_cm-1": "27i 40 64 110 118 172 212 217 306 314 361 447 582 653 726 754 758 859 893 900 959 982 1002 1018 1078 1083 1144 1214 1225 1298 1520 2921 2976 2998 3093 3112", "structure_Å": "I1 0.00 0.00 1.82; Si2 -2.47 1.63 0.96; C3 -3.47 2.76 2.13; H4 -3.15 2.69 3.18; C5 -4.98 2.42 2.01; H6 -5.30 1.62 2.68; C7 -5.62 3.75 2.25; H8 -6.67 3.87 2.51; C9 -4.74 4.76 2.06; H10 -4.96 5.83 2.14; C11 -3.39 4.24 1.65; H12 -2.53 4.78 2.06; Ti(s) -0.57 -0.44 -1.21; Si(s) 2.13 -0.25 -0.28; Ti(s) -3.26 1.89 -1.45; Si(s) -0.67 2.28 -0.37; Si(s) -3.13 -0.46 0.13; Si(s) -5.51 1.81 0.15; Si(s) -3.42 4.29 -0.34"}}, "run_times": ["a search for a fragment's poses with the learned potential PET-MAD (102 atoms): 1,065 s on 16 vCPUs (Intel Xeon).", "a search for a step's saddles with the learned potential PET-MAD (102 atoms): 697 s on 16 vCPUs (AMD EPYC).", "rev-vdW-DF2 search for a saddle and its ends in our DFT code, with the learned potential PET-MAD choosing the steps (102 atoms): 2,118 s on 16 vCPUs (Intel Xeon).", "rev-vdW-DF2 relaxation of a slab in our DFT code (90 atoms): 52 s on 16 vCPUs (Intel Xeon).", "rev-vdW-DF2 single point on a slab in our DFT code, with a search for lower electronic states, 3 runs (90 to 102 atoms): 31 to 402 s each on 16 vCPUs (AMD EPYC, Intel Xeon).", "r²SCAN+rVV10 single point on a slab in our DFT code, with a search for lower electronic states, 2 runs (90 to 102 atoms): 119 to 368 s each on 16 vCPUs (AMD EPYC, Intel Xeon).", "optB88-vdW single point on a slab in our DFT code, with a search for lower electronic states, 2 runs (90 to 102 atoms): 33 to 63 s each on 16 vCPUs (AMD EPYC, Intel Xeon).", "RPBE single point on a slab in our DFT code, with a search for lower electronic states, 2 runs (90 to 102 atoms): 44 to 49 s each on 16 vCPUs (AMD EPYC).", "searches for saddles and their ends with a learned potential, and not DFT (102 atoms): 27 s on one shared H100.", "rev-vdW-DF2 force constants of an adsorbate by finite differences in our DFT code, 2 runs (102 atoms): 529 to 1,381 s each on 16 vCPUs (AMD EPYC, Intel Xeon)."]}